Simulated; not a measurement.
{"formula": "Au3Sb", "space_group": "Pnma", "property": "Bader charges", "method": {"name": "r²SCAN, with Bader's analysis of the density", "program": "our DFT code", "known_error": "In our tests on over 100 crystals, our DFT code's and VASP's mean charges of an element differed by 0.01 e in the median, and by about 0.3 e at most, in perchlorates, where our DFT code's match a calculation with all the electrons."}, "notes": ["Sites are numbered by element in the order of the structure's list, and are given only where an element's atoms differ by 0.05 e or more.", "A Bader charge is not an oxidation state: in a salt it's usually smaller, and in an alloy it also counts how the atoms share the space.", "Our own script averages the atoms' charges, and gives any maximum of the density on a bond between two like atoms of a non-metal or metalloid to those atoms.", "Electrons between the atoms, as in an electride, count as an atom's unless the density has a maximum there.", "The values leave out spin–orbit coupling."], "caution": "The crystal's structure or ground state is in some doubt; see the notes after the results.", "values": {"mean_charges_e": {"Au": -0.21, "Sb": 0.64}, "charges_of_unlike_sites_e": {"Au1": -0.11, "Au2": -0.27}, "mean_basin_volumes_Å3": {"Au": 20.6, "Sb": 21.4}}, "structure": {"cell": {"a": 6.38, "b": 6.846, "c": 7.603}, "sites": [["Au", "4c", 0.1015, 0.25, 0.209], ["Au", "8d", 0.1932, 0.0357, 0.9023], ["Sb", "4c", 0.0753, 0.25, 0.59]], "relaxed_in": "r²SCAN", "starting_structure": "a calculated one from the Alexandria database"}, "ground_state": {"method": "r²SCAN", "program": "our DFT code", "energy_above_hull_meV_per_atom": 69, "magnetic_order": "none"}, "notes_on_the_results": {"notes": ["The remaining notes are on the crystal's structure and ground state.", "Learned potentials relaxed some other structures of this formula and put them higher, and DFT didn't calculate them, so one may still be lower."]}, "run_times": {"this_property": ["Our DFT code, r²SCAN single point with Bader charges (16 atoms, 256 k-points): 29 s on 16 vCPUs (Intel Xeon)."]}}